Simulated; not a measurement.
{"formula": "Bi", "space_group": "R-3m", "property": "relaxed structure and ground state", "method": {"name": "vdW-DF-cx", "program": "VASP 6.6.1", "in_general": "The crystal is relaxed with density functional theory in VASP, a plane-wave PAW code, using vdW-DF-cx, a nonlocal van der Waals functional, with spin. DFT starts from a learned potential's guess (PET-MAD or PET-OMat) where that lies near the starting structure, and from the starting structure too where the guess goes far. A few collinear magnetic orders are tried wherever a moment survives, and the relaxation keeps the starting symmetry unless such an order lowers it. All this is at 0 K, for perfectly ordered crystals, without zero-point energy, spin–orbit coupling or a Hubbard U. VASP gives the energies, forces and stresses, and our own optimiser moves the atoms and the cell, with the stress corrected for the finite cutoff."}, "values": {"volume_Å3_per_atom": 34.54, "density_g_per_cm3": 10.05, "formation_energy_eV_per_atom": 0.0, "band_gap_eV": 0.0, "magnetic_order": "none"}, "structure": {"cell": {"a": 4.541, "c": 11.607}, "sites": [["Bi", "6c", 0, 0, 0.2367]], "relaxed_in": "vdW-DF-cx", "starting_structure": "a measured one from the Crystallography Open Database", "before_relaxation": {"space_group": "R-3m", "cell": {"a": 4.546, "c": 11.862}, "sites": [["Bi", "6c", 0, 0, 0.2339]]}}, "measured": ["Measured at 298 K: a = 4.546 Å and c = 11.862 Å (Schiferl and Barrett, Journal of Applied Crystallography, 1969; COD 9009658). The relaxed volume is 2.4% smaller. In the measured cell, the relaxed fractional coordinates put every atom within 0.04 Å of its measured place."], "notes_on_the_results": {"notes": ["Relaxed Bi: space group R-3m, 2 atoms in the primitive cell, 34.54 Å³ per atom, 10.05 g/cm³", "Neighbours: Bi has 6 Bi (3 at 3.08 and 3 at 3.45 Å) [octahedron, uneven bonds, angles 82 to 95°].", "Formation energy: 0.000 eV per atom, from rhombohedral Bi (space group R-3m).", "Magnetism: no moments survive from a start with parallel spins.", "Band gap (vdW-DF-cx): none, as the valence and conduction bands overlap, by at least 0.37 eV. The density of states at the Fermi level, averaged over about 0.1 eV, is 0.08 per eV per atom."]}, "run_times": {"this_calculation": ["VASP, vdW-DF-cx single point (2 atoms, 4×4×4 k-mesh, spin-polarised, light settings): 9 s on 16 vCPUs (AMD EPYC).", "The learned potential PET-OMat, finite-difference Hessian to precondition DFT's relaxation, 3 runs (2 atoms): 7 to 10 s each on 4 vCPUs, summing to 27 s.", "VASP, vdW-DF-cx relaxation, 3 runs (2 atoms): from 43 s (5×5×5 k-mesh, 3 steps) to 63 s (5×5×5 k-mesh, 5 steps) on 16 vCPUs, summing to 2.6 min.", "VASP, vdW-DF-cx single point with band energies (2 atoms, 7×7×7 k-mesh, bands at 840 k-points): 1.7 min on 16 vCPUs (AMD EPYC).", "Together these used 74 vCPU-minutes."]}}